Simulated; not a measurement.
{"formula": "CsPaWO6", "space_group": "Imma", "property": "band gap", "method": {"name": "HSE06, without phonons or spin–orbit coupling, but for the values that name the coupling", "program": "dft", "known_error": "In our three tests on gaps that end in an empty f level, HSE06 without spin–orbit coupling lay 0 to 1.1 eV above the measured optical gap."}, "notes": ["The change that spin–orbit coupling makes to the gap is from HSE06 made self-consistent with it.", "Coordinates of k are in the reciprocal axes of the conventional cell.", "The remaining notes are on the crystal's structure and ground state.", "Few compounds of Pa have been made, so a missing competing phase is likelier than usual."], "values": {"band_gap_eV": 3.39, "gap_type": "indirect, but nearly direct", "valence_top_at": "zone-boundary point k = (0, 0.5, 0.5)", "conduction_bottom_at": "zone-boundary point k = (0, 0, 1)", "least_direct_gap_eV": 3.41, "least_direct_gap_at": "zone-boundary point k = (0, 0, 1)", "band_gap_with_spin_orbit_eV": 3.16, "gap_type_with_spin_orbit": "direct, or nearly so", "least_direct_gap_with_spin_orbit_eV": 3.16}, "structure": {"cell": {"a": 7.453, "b": 7.91, "c": 10.874}, "sites": [["Cs", "4e", 0, 0.25, 0.6135], ["Pa", "4a", 0, 0, 0], ["W", "4c", 0.25, 0.25, 0.25], ["O", "4e", 0, 0.25, 0.2925], ["O", "4e", 0, 0.25, 0.9236], ["O", "16j", 0.2075, 0.0789, 0.1299]], "relaxed_in": "r²SCAN", "starting_structure": "a calculated one from the Alexandria database"}, "ground_state": {"method": "r²SCAN", "program": "dft", "energy_above_hull_meV_per_atom": 27, "band_gap_eV": 2.4, "band_gap_with_spin_orbit_eV": 2.15, "magnetic_order": "none"}, "run_times": {"this_property": ["HSE06 single point with band energies, 2 runs (18 atoms): 73 s (16 k-points, bands at 2 k-points) and 2.1 min (3×3×3 k-mesh, bands at 7 k-points) on 16 vCPUs (Intel Xeon).", "HSE06+SOC single point with band energies (18 atoms, 16 k-points, bands at 2 k-points): 3.1 min on 32 vCPUs (Intel Xeon).", "Together these used 2.5 vCPU-hours."]}}